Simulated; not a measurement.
{"material": "amorphous SiO₂/largely crystalline HfO₂ with an oxide layer of 50% Ge and 50% V, at 3.6×10¹⁴ cations/cm²", "family": "thinner and thicker dipole layers between amorphous silica and largely crystalline hafnia", "design": {"dopant": "V", "codopant": "Ge", "share": 50, "cations": 4}, "added_cations_1e14_per_cm2": {"Ge": 1.81, "V": 1.81}, "method": "Learned potentials made this structure. NEP89 quenched the two films, and PET-MAD relaxed them, and then, with every mass set to 25 u, melted the middle of the stack at 5000 K, held it at 3200 K for 4.5 ps, cooled it to 1400 K in 9 ps and then to 100 K, and relaxed it. r²SCAN at 500 eV (PAW, Γ point, dipole correction) then relaxed it for up to 12 steps, towards 0.12 eV/Å. Atoms tagged 0 stayed where the potentials put them, and those tagged 2 moved as one body. The undoped stacks' and crystalline oxides' values were calculated beforehand in the DFT code, with the same PAW files. A threshold shift is the vacuum step of a blank, which is the same stack with a layer of HfO₂, less this stack's. The blank's layer has as many cations as this one. What HSE06 adds to the blank is taken from a blank with eight. No cell was tested for whether bonds still join the silica to the hafnia.", "check_against_measurements": "At this dose the method failed its check. With La, Al and Y, mean shifts from the blank were 0.165 V off, where predicting no shift gives 0.166, though the three came out in the measured order. From the stack with no layer, which wasn't the check's zero, they were 0.05 V off. The measured values were interpolated or scaled from other doses, and the other elements and quantities are unchecked at this one. No measured shift was compared for Ge. No measured shift was compared for V.", "limits": "There is no silicon channel, gate metal or fixed charge, and the layer was put at the interface by hand. The potentials have no explicit long-range electrostatics. PET-MAD's energies favour large dipoles more than r²SCAN's do, so it probably exaggerates differences between layers. The slab's free faces can set its gap. The melt's height is fixed by an assumed volume for each oxide, which the added thickness mostly repeats.", "note": "This is one small glass. Its step scatters from glass to glass by 0.6 to 1.2 V, depending on the layer, so only the mean of many is a prediction. A state's shares are as the DFT code divides it among the atoms, and another division would give other shares.", "zero_of_the_shifts": "The blank only adds HfO₂ to HfO₂, which should shift nothing, yet its vacuum step lies 0.21 ± 0.05 V from that of the stack with no layer, for an unknown cause. So the zero of these shifts is unsure by about that much, and those from the blank were mostly more negative than the measured ones. This layer's mean shift is negative from the blank and positive from the stack with no layer, so the calculation doesn't show which way it moves a threshold.", "threshold_shift_of_all_cells_V": {"mean": -0.14, "standard_error": 0.072, "cells": 121, "mean_from_the_stack_with_no_layer": 0.063}, "left_out_of_the_mean_because": "the gap was under 0.2 eV", "r2SCAN": {"vacuum_step_hafnia_less_silica_eV": -3.168, "slab_gap_eV": 0.044, "highest_filled_state_shares": {"O": 0.94, "Si": 0.05, "Hf": 0.0, "V": 0.01, "Ge": 0.0}, "lowest_empty_state_shares": {"O": 0.28, "Si": 0.01, "Hf": 0.03, "V": 0.68, "Ge": 0.0}, "threshold_shift_V": 1.293, "largest_force_left_eV_per_angstrom": 0.098, "dopants": {"Ge": {"effective_coordination_number": 4.23, "oxygen_bond_angstrom": 1.801, "share_of_its_oxygens_on_Si": 0.0, "share_of_its_oxygens_on_Hf": 0.88}, "V": {"effective_coordination_number": 4.36, "oxygen_bond_angstrom": 1.762, "share_of_its_oxygens_on_Si": 0.3, "share_of_its_oxygens_on_Hf": 0.6}}, "Si_O_Si_bridges": 44, "oxygens_on_one_Si": 9, "O_O_bonds": 0}, "structure_from_the_learned_potentials": {"cell_angstrom": [10.5, 10.5, 28.0], "elements": "O Si Si Si O O O Si O O O Si Si O Si O Si Si Si O Si O O Si O O O Si Si O O O O O Si O O Si O O Si O O O O Si O O Si O O O O Si O Si O O O Si Si O O Si O O O O O O O O Hf O O Hf O O O O Hf O O Hf Hf O Hf O O O Hf O Hf O O O O O Hf O Hf O O O Hf O O Hf O O Hf Hf O O Hf O O O O Hf Hf O O O O Hf O Hf O O Hf O O O Hf O O O Hf O Hf O O Hf O O O O V O V O Ge O O Ge O", "tags": "1110001111100100011011100101100111000101100000110010101100000111001000012121221112122112221111122121211122121111212222112211112222121122222211211111111111111", "positions_angstrom": [[2.441, 4.446, 11.84], [3.88, 4.879, 11.207], [6.786, 6.892, 9.018], [1.159, 3.825, 5.923], [6.919, 7.622, 5.939], [6.469, 1.469, 6.16], [9.895, 4.254, 9.854], [8.976, 3.747, 12.982], [4.21, 4.937, 18.197], [7.605, 2.79, 9.955], [4.444, 9.107, 10.915], [8.874, 3.632, 6.249], [10.361, 4.846, 8.424], [2.118, 3.463, 14.29], [3.841, 4.795, 5.727], [1.033, 4.197, 7.51], [7.846, 0.888, 6.838], [7.66, 1.118, 9.967], [4.5, 10.428, 9.926], [4.77, 3.497, 5.328], [8.259, 4.231, 10.162], [7.601, 0.585, 11.534], [2.722, 10.129, 12.835], [8.081, 8.376, 6.823], [1.217, 0.791, 8.16], [8.958, 2.152, 13.112], [1.856, 8.238, 7.341], [3.159, 10.179, 14.375], [0.258, 0.081, 9.35], [8.982, 2.022, 6.542], [10.392, 9.069, 8.793], [5.017, 4.679, 12.372], [6.284, 7.391, 10.448], [10.068, 8.632, 15.809], [2.26, 1.358, 7.057], [3.602, 4.779, 7.326], [3.718, 9.927, 8.551], [7.774, 1.016, 13.048], [2.317, 4.683, 5.135], [8.184, 4.499, 11.787], [1.52, 3.483, 12.724], [7.567, 8.204, 8.382], [1.594, 2.268, 5.909], [10.159, 4.002, 5.297], [4.715, 6.122, 5.405], [6.066, 3.047, 6.211], [3.841, 6.477, 10.879], [5.915, 0.639, 9.819], [0.318, 7.854, 7.816], [0.245, 6.421, 8.59], [1.199, 10.313, 10.672], [8.157, 9.908, 6.282], [1.566, 1.965, 12.208], [4.162, 3.597, 8.269], [9.497, 0.898, 9.928], [4.93, 7.634, 11.282], [7.372, 3.883, 5.687], [3.384, 2.216, 7.87], [7.768, 0.681, 8.423], [3.17, 9.232, 7.174], [5.41, 7.195, 6.415], [4.102, 4.035, 9.83], [7.55, 5.505, 9.43], [2.237, 0.601, 11.597], [5.585, 6.609, 7.93], [2.811, 0.039, 6.281], [3.519, 0.993, 10.709], [9.612, 7.793, 6.696], [8.996, 4.578, 7.571], [4.389, 8.449, 6.483], [5.712, 3.369, 7.783], [5.35, 7.387, 12.843], [4.165, 0.055, 22.437], [9.819, 8.25, 18.539], [5.638, 0.056, 21.052], [5.445, 2.12, 15.318], [2.873, 8.812, 22.809], [8.158, 7.054, 20.857], [8.182, 10.174, 13.899], [9.074, 0.482, 17.886], [3.021, 0.122, 18.726], [8.161, 3.555, 20.858], [7.703, 6.8, 16.825], [4.166, 3.555, 22.439], [6.75, 5.308, 21.343], [7.008, 8.848, 19.156], [0.424, 5.08, 17.734], [5.633, 7.056, 21.049], [0.066, 1.805, 22.86], [0.066, 8.806, 22.862], [5.973, 5.748, 13.753], [10.05, 5.476, 15.884], [8.042, 3.699, 18.753], [9.353, 5.45, 18.869], [1.811, 5.233, 19.232], [2.912, 0.056, 20.851], [5.313, 8.804, 22.865], [1.482, 1.728, 18.995], [9.418, 3.555, 22.44], [4.618, 10.021, 17.735], [1.499, 5.31, 21.338], [6.582, 1.54, 16.688], [7.049, 1.964, 19.21], [8.081, 4.368, 14.246], [1.503, 1.807, 21.336], [0.382, 7.059, 21.047], [6.806, 5.403, 19.079], [6.753, 1.805, 21.345], [7.588, 4.366, 16.811], [6.887, 9.359, 16.361], [7.126, 0.218, 18.126], [8.181, 7.215, 18.794], [5.638, 3.556, 21.052], [9.888, 3.119, 18.19], [1.502, 8.808, 21.335], [0.387, 0.057, 21.046], [0.064, 5.307, 22.862], [5.311, 5.307, 22.865], [0.394, 1.958, 16.163], [3.092, 3.359, 18.658], [9.415, 7.056, 22.439], [8.164, 0.049, 20.859], [4.652, 7.364, 17.718], [4.083, 1.78, 19.118], [1.204, 10.25, 17.514], [5.72, 5.582, 17.033], [2.91, 3.558, 20.855], [9.42, 0.053, 22.438], [8.124, 5.308, 22.813], [8.126, 1.808, 22.814], [8.249, 8.669, 15.111], [2.87, 5.312, 22.808], [3.075, 8.813, 15.241], [5.394, 6.841, 15.422], [6.751, 8.806, 21.342], [2.906, 7.065, 20.853], [0.385, 3.558, 21.047], [2.874, 1.809, 22.808], [4.162, 7.058, 22.437], [5.314, 1.805, 22.865], [3.009, 6.916, 18.747], [3.568, 2.288, 16.508], [8.124, 8.805, 22.815], [4.878, 8.78, 16.177], [5.437, 4.304, 15.367], [6.503, 1.793, 13.714], [2.317, 8.731, 19.215], [2.195, 0.878, 14.915], [8.422, 5.472, 15.637], [1.43, 7.042, 17.375], [2.01, 2.424, 15.664], [7.869, 6.782, 14.353], [0.054, 1.414, 17.822], [4.671, 0.142, 14.852], [1.799, 3.806, 17.077], [0.476, 8.625, 17.303], [0.047, 4.132, 12.931]]}, "structure_after_r2SCAN": {"cell_angstrom": [10.5, 10.5, 28.0], "elements": "O Si Si Si O O O Si O O O Si Si O Si O Si Si Si O Si O O Si O O O Si Si O O O O O Si O O Si O O Si O O O O Si O O Si O O O O Si O Si O O O Si Si O O Si O O O O O O O O Hf O O Hf O O O O Hf O O Hf Hf O Hf O O O Hf O Hf O O O O O Hf O Hf O O O Hf O O Hf O O Hf Hf O O Hf O O O O Hf Hf O O O O Hf O Hf O O Hf O O O Hf O O O Hf O Hf O O Hf O O O O V O V O Ge O O Ge O", "tags": "1110001111100100011011100101100111000101100000110010101100000111001000012121221112122112221111122121211122121111212222112211112222121122222211211111111111111", "positions_angstrom": [[2.378, 4.597, 11.698], [3.831, 5.019, 11.095], [6.774, 6.911, 9.023], [1.159, 3.825, 5.923], [6.919, 7.622, 5.939], [6.469, 1.469, 6.16], [9.898, 4.288, 9.876], [9.05, 3.661, 12.954], [4.154, 5.227, 18.103], [7.612, 2.834, 9.949], [4.439, 9.26, 10.878], [8.874, 3.632, 6.249], [10.361, 4.846, 8.424], [2.256, 3.668, 14.16], [3.841, 4.795, 5.727], [1.033, 4.197, 7.51], [7.846, 0.888, 6.838], [7.637, 1.174, 9.939], [4.483, 10.548, 9.863], [4.77, 3.497, 5.328], [8.269, 4.265, 10.192], [7.54, 0.584, 11.484], [2.714, 10.268, 12.807], [8.081, 8.376, 6.823], [1.217, 0.791, 8.16], [9.011, 2.062, 13.042], [1.856, 8.238, 7.341], [3.08, 10.421, 14.348], [0.241, 0.094, 9.328], [8.982, 2.022, 6.542], [10.392, 9.069, 8.793], [4.938, 4.859, 12.295], [6.227, 7.43, 10.444], [9.914, 8.849, 15.734], [2.26, 1.358, 7.057], [3.602, 4.779, 7.326], [3.718, 9.927, 8.551], [7.737, 1.022, 12.991], [2.317, 4.683, 5.135], [8.189, 4.455, 11.843], [1.569, 3.591, 12.625], [7.567, 8.204, 8.382], [1.594, 2.268, 5.909], [10.159, 4.002, 5.297], [4.715, 6.122, 5.405], [6.066, 3.047, 6.211], [3.764, 6.608, 10.74], [5.876, 0.787, 9.758], [0.318, 7.854, 7.816], [0.245, 6.421, 8.59], [1.182, 10.356, 10.665], [8.157, 9.908, 6.282], [1.605, 2.072, 12.148], [4.162, 3.597, 8.269], [9.493, 0.927, 9.914], [4.838, 7.763, 11.181], [7.372, 3.883, 5.687], [3.384, 2.216, 7.87], [7.768, 0.681, 8.423], [3.17, 9.232, 7.174], [5.41, 7.195, 6.415], [4.111, 4.081, 9.812], [7.554, 5.551, 9.496], [2.225, 0.69, 11.53], [5.585, 6.609, 7.93], [2.811, 0.039, 6.281], [3.486, 1.103, 10.633], [9.612, 7.793, 6.696], [8.996, 4.578, 7.571], [4.389, 8.449, 6.483], [5.712, 3.369, 7.783], [5.115, 7.602, 12.785], [4.084, 0.358, 22.343], [9.747, 8.544, 18.448], [5.556, 0.36, 20.958], [5.414, 2.351, 15.192], [2.791, 9.116, 22.715], [8.076, 7.358, 20.764], [8.003, 10.145, 13.839], [9.009, 0.789, 17.788], [2.937, 0.429, 18.629], [8.079, 3.859, 20.765], [7.631, 7.052, 16.723], [4.084, 3.859, 22.346], [6.668, 5.612, 21.249], [6.948, 9.127, 19.08], [0.349, 5.36, 17.624], [5.551, 7.36, 20.956], [-0.015, 2.109, 22.766], [-0.016, 9.11, 22.768], [5.758, 6.011, 13.682], [9.952, 5.767, 15.825], [7.991, 3.985, 18.679], [9.296, 5.735, 18.789], [1.736, 5.532, 19.137], [2.83, 0.36, 20.757], [5.232, 9.108, 22.771], [1.397, 2.028, 18.884], [9.336, 3.859, 22.346], [4.571, 10.311, 17.726], [1.417, 5.614, 21.244], [6.485, 1.798, 16.605], [6.984, 2.254, 19.12], [8.367, 4.208, 14.362], [1.421, 2.111, 21.242], [0.3, 7.362, 20.953], [6.743, 5.699, 19.011], [6.671, 2.109, 21.251], [7.458, 4.588, 16.775], [6.84, 9.601, 16.33], [7.071, 0.498, 18.043], [8.117, 7.497, 18.688], [5.556, 3.86, 20.959], [9.823, 3.415, 18.083], [1.42, 9.112, 21.241], [0.305, 0.361, 20.952], [-0.018, 5.611, 22.768], [5.229, 5.61, 22.772], [0.347, 2.274, 16.038], [3.027, 3.668, 18.559], [9.334, 7.36, 22.345], [8.082, 0.353, 20.765], [4.584, 7.659, 17.68], [3.984, 2.081, 19.06], [1.114, 10.535, 17.394], [5.66, 5.9, 16.961], [2.828, 3.862, 20.761], [9.338, 0.357, 22.345], [8.042, 5.612, 22.719], [8.045, 2.112, 22.72], [8.092, 8.683, 15.096], [2.788, 5.615, 22.715], [2.984, 9.108, 15.292], [5.326, 7.183, 15.368], [6.669, 9.11, 21.249], [2.824, 7.369, 20.759], [0.303, 3.862, 20.953], [2.792, 2.112, 22.714], [4.081, 7.361, 22.344], [5.232, 2.109, 22.771], [2.916, 7.222, 18.65], [3.533, 2.555, 16.425], [8.042, 9.109, 22.722], [4.819, 9.085, 16.159], [5.407, 4.599, 15.268], [6.536, 1.918, 13.661], [2.223, 9.036, 19.127], [2.126, 1.135, 14.846], [8.341, 5.506, 15.501], [1.354, 7.341, 17.275], [1.992, 2.705, 15.573], [7.732, 6.708, 14.226], [-0.014, 1.712, 17.686], [4.598, 0.402, 14.808], [1.753, 4.106, 16.964], [0.386, 8.909, 17.184], [0.083, 4.137, 12.895]]}, "run_times": ["melt and quench of 2 cells with the learned potential PET-MAD, 64 runs (157 atoms): 1,964 to 4,456 s each on 4 vCPUs (AMD EPYC, Intel Xeon).", "r²SCAN relaxation, 128 runs (157 atoms): 90 to 927 s each on 16 vCPUs (AMD EPYC, Intel Xeon).", "HSE06 single point, 4 runs (157 atoms): 409 to 701 s each on 16 vCPUs (AMD EPYC)."]}